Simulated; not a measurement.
{"formula": "Li(H2SeO3)(HSeO3)", "space_group": "Pc", "property": "relaxed structure and ground state", "method": {"name": "HSEsol", "program": "dft", "in_general": "The crystal is relaxed with density functional theory in a plane-wave PAW code, using HSEsol, a hybrid of PBEsol with a quarter of exact exchange at short range, with spin. DFT starts from a learned potential's guess (PET-MAD or PET-OMat) where that lies near the starting structure, and from the starting structure too where the guess goes far. A few collinear magnetic orders are tried wherever a moment survives, and the relaxation keeps the starting symmetry unless such an order lowers it. All this is at 0 K, for perfectly ordered crystals, without zero-point energy, spin–orbit coupling, a Hubbard U or long-range dispersion forces. Here r²SCAN relaxes each crystal first and searches its magnetic orders. HSEsol then relaxes it again on a coarser k-mesh, and its energy is corrected to the usual mesh by the change that r²SCAN shows between the two. In HSE06, where we tested it, that leaves an error of about 2 meV per atom in an insulator, and up to 20 in a metal. Where both functionals give a crystal no moments and a gap of over 0.15 eV, and r²SCAN shows that the coarser mesh displaces its structure, that is corrected in the same way.", "caveats": ["HSEsol keeps HSE06's screening length, which HSE06's authors chose partly by its agreement with 13 solids' measured band gaps, and this crystal may have been among them."]}, "structure": {"cell": {"a": 5.414, "b": 7.894, "c": 6.982, "beta": 122.67}, "sites": [["Li", "2a", 0, 0.238, 0], ["H", "2a", 0.0111, 0.3876, 0.6128], ["H", "2a", 0.501, 0.2308, 0.5523], ["H", "2a", 0.9097, 0.1463, 0.3356], ["Se", "2a", 0.3374, 0.1018, 0.7751], ["Se", "2a", 0.6139, 0.391, 0.229], ["O", "2a", 0.0807, 0.0271, 0.5196], ["O", "2a", 0.1781, 0.2726, 0.8059], ["O", "2a", 0.4151, 0.2868, 0.3034], ["O", "2a", 0.579, 0.2041, 0.7163], ["O", "2a", 0.8048, 0.2283, 0.1967], ["O", "2a", 0.8961, 0.4758, 0.4833]], "relaxed_in": "HSEsol", "starting_structure": "a measured one, of the deuterated compound, from the Crystallography Open Database", "before_relaxation": {"space_group": "Pc", "cell": {"a": 5.447, "b": 7.903, "c": 7.148, "beta": 122.41}, "sites": [["Li", "2a", 0, 0.2433, 0], ["H", "2a", 0.0133, 0.3876, 0.6077], ["H", "2a", 0.4988, 0.2275, 0.5542], ["H", "2a", 0.9005, 0.1484, 0.3247], ["Se", "2a", 0.3295, 0.1008, 0.7674], ["Se", "2a", 0.6189, 0.3946, 0.2291], ["O", "2a", 0.0779, 0.0248, 0.519], ["O", "2a", 0.1717, 0.2737, 0.7975], ["O", "2a", 0.4168, 0.2912, 0.299], ["O", "2a", 0.5755, 0.2012, 0.7121], ["O", "2a", 0.8042, 0.2299, 0.1921], ["O", "2a", 0.9005, 0.4781, 0.4757]]}}, "values": {"volume_Å3_per_atom": 10.47, "density_g_per_cm3": 3.49, "formation_energy_eV_per_atom": -1.123, "band_gap_eV": 5.97, "least_direct_gap_eV": 6.04, "magnetic_order": "none"}, "measured": ["Measured at an unlisted temperature: a = 5.447 Å, b = 7.903 Å, c = 7.148 Å and β = 122.41° (Liminga and Tellgren, Acta Crystallographica B 38, 1551, 1982; COD 2107041). That crystal had deuterium in place of hydrogen. The relaxed volume is 3.3% smaller. In the measured cell, the relaxed fractional coordinates put every atom within 0.06 Å of its measured place."], "notes_on_the_results": {"notes": ["Relaxed Li(H₂SeO₃)(HSeO₃): space group Pc, 24 atoms in the primitive cell, 10.47 Å³ per atom, 3.49 g/cm³", "Neighbours: Li has 6 O at 2.06 to 2.32 Å [LiO₆ octahedron, uneven bonds, angles 83 to 95°]. H1 and H3 have 1 O at 1.04 Å, and face 1 O at 1.45 to 1.46 Å (O–H···O 173 to 176°). H2 has 1 O at 1.01 Å, and faces 1 O at 1.60 Å (O–H···O 173°). Se1 and Se2 have 3 O at 1.65 to 1.76 Å [SeO₃ trigonal pyramid]. O1, O2 and O3 have 1 H at 1.45 to 1.60 Å on another atom, 1 Se at 1.65 to 1.68 Å and 1 Li at 2.06 to 2.13 Å. O4, O5 and O6 have 1 H at 1.01 to 1.04 Å, 1 Se at 1.73 to 1.76 Å and 1 Li at 2.08 to 2.32 Å.", "Formation energy: −1.123 eV per atom, from bcc Li (space group Im-3m), H₂ molecules, trigonal Se (space group P3_121) and O₂ molecules.", "Magnetism: no moments.", "r²SCAN had relaxed the crystal to 10.82 Å³ per atom.", "Band gap (HSEsol): 5.97 eV, indirect, from the zone-boundary point k = (0.5, 0, 0) to the zone-boundary point k = (0.5, 0.5, 0). The least direct gap is 6.04 eV, at the zone-boundary point k = (0.5, 0, 0). On this structure r²SCAN's gap is 4.98 eV, and its least direct gap is 5.07 eV. Here k is in the reciprocal axes of the conventional cell."]}, "run_times": {"this_calculation": ["The learned potential PET-MAD, first guess at the structure, which DFT may not use (24 atoms): 11 s on 4 vCPUs (Intel Xeon).", "r²SCAN single point, 2 runs (24 atoms): 5 s (12 k-points) and 19 s (40 k-points, spin-polarised) on 4 vCPUs (AMD EPYC).", "r²SCAN single point, 2 runs (24 atoms, 144 k-points): 14 to 19 s each on 16 vCPUs.", "r²SCAN relaxation (24 atoms, 40 k-points, 6 steps): 8 s on 16 vCPUs (AMD EPYC).", "HSEsol relaxation (24 atoms, 12 k-points, 9 steps): 6.9 min on 16 vCPUs (AMD EPYC).", "r²SCAN single point with band energies, 3 runs (24 atoms, 40 k-points): from 7 s (bands at 37 k-points) to 20 s (bands at 109 k-points) on 16 vCPUs, summing to 35 s.", "HSEsol single point with band energies (24 atoms, 24 k-points, bands at 3 k-points): 42 s on 16 vCPUs (AMD EPYC).", "Together these used 2.4 vCPU-hours."]}}